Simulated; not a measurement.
{"material": "amorphous Ge₁₆Se₇₅Te₉", "family": "infrared chalcogenide glasses", "design": {"base": "Se", "second": "Te", "second_percent": 9, "third": "Ge", "third_percent": 16, "fourth": null, "fourth_percent": 0}, "nominal_atomic_percent": {"Ge": 16.0, "Se": 75.0, "Te": 9.0}, "method": "One cell of this glass, which learned potentials quenched from the melt and DFT then relaxed. One cell's values scatter about the glass's. The melts were cooled under a load, which was chosen to bring six trial glasses near their measured densities. So fast a quench leaves more disorder than a real glass has, and the composition may really crystallise or unmix. VASP then calculated the cells in r²SCAN+rVV10 at one k-point, without spin. A cell counts as relaxed if no force is over 0.15 eV/Å. A learned potential proposes how the ions follow a strain or a field, and directions in which it slides are pinned. That can leave one cell's modulus a fifth too high. The moduli are Voigt's averages, an upper bound. Neighbours are counted within 0.4 Å of the sum of their covalent radii but not across four-membered rings, and their means are over the atoms. The mean bond length averages each kind of bond's median. The formation energy is from the elements' crystals and molecules, whose runs had their own cutoff and k-meshes, with no correction. The electrons' responses are plain r²SCAN's. The spectrum is of independent electrons on a finer mesh, with the empty bands raised by HSE06's shift. Tauc's line is fitted where α is 100,000 to 400,000 per cm. The index is at 1550 nm, from that spectrum alone. The index leaves out the defects' absorption, below the Tauc gap or under 0.25 eV in r²SCAN. A nearly gapless cell's index can be a fifth from the others'.", "check_against_measurements": {"summary": "Against measurements on chalcogenide films and glasses, this method's mean error, and its root-mean-square error in a change, were: density 3% low and 4% (32 cases, and 1 with no value); Young's modulus 14% low and 20% (32 cases); index 7% high and 11% (18 cases); dielectric constant κ 4% high and 24% (8 cases, and 2 with no value); Tauc gap 22% low and 29% (27 cases). Over amorphous materials of all sorts, they were 1% high and 2% for 50 bond lengths, and 1% high and 13% for 53 coordination numbers. Between like materials the Tauc gap did no better than predicting no change. There were too few cases to judge dielectric constant κ. No formation energy or thermal conductivity was compared.", "properties": {"density": {"bar": "met", "least_change_taken_as_resolved": "10%"}, "Young's modulus": {"bar": "missed, with an error in a change of 20%, against a bar of 13% and 44% for predicting no change", "least_change_taken_as_resolved": "22%"}, "refractive index": {"bar": "missed, with an error in a change of 11%, against a bar of 3.5% and 22% for predicting no change", "least_change_taken_as_resolved": "13%"}, "mean bond length": {"bar": "missed, with an error in a change of 2.7% among films, against a bar of 2% and 22% for predicting no change", "least_change_taken_as_resolved": "4%"}, "mean coordination number": {"bar": "missed, with an error in a change of 13% (15% among films), against a bar of 10% and 69% for predicting no change", "least_change_taken_as_resolved": "17%"}}, "failed": {"Tauc gap, between like materials": "an error in a change of 29%, against a bar of 9% and 24% for predicting no change"}}, "atoms_in_the_cell": {"Ge": 16, "Se": 75, "Te": 9}, "density_g_per_cm3": 4.451, "youngs_modulus_gpa": 16.503, "mean_coordination": 2.34, "mean_bond_length_angstrom": 2.414, "formation_energy_ev_per_atom": -0.051, "static_dielectric_constant": 11.475, "refractive_index": 2.781, "tauc_gap_ev": 1.285, "bulk_modulus_gpa": 11.498, "shear_modulus_gpa": 6.545, "electronic_dielectric_constant": 7.897, "hse06_gap_between_levels_at_gamma_ev": 1.503, "failures": [], "structure_from_the_learned_potential": {"cubic_cell_side_angstrom": 14.611, "positions_angstrom": {"Ge": [[12.307, 12.941, 14.61], [1.501, 11.815, 8.435], [6.182, 6.126, 1.451], [5.985, 3.986, 9.458], [0.278, 3.16, 2.472], [0.19, 8.46, 6.321], [13.398, 3.316, 5.571], [4.1, 1.526, 11.977], [3.188, 1.719, 1.093], [10.171, 6.298, 9.998], [13.087, 5.691, 7.894], [12.017, 4.664, 0.525], [9.065, 5.161, 1.135], [4.259, 8.043, 13.592], [6.431, 8.654, 4.102], [4.35, 13.364, 9.59]], "Se": [[13.982, 10.085, 14.156], [3.018, 9.696, 2.443], [11.656, 3.99, 7.012], [6.025, 5.98, 10.758], [1.765, 11.552, 6.074], [1.068, 14.064, 9.115], [13.499, 11.434, 1.394], [11.552, 0.038, 1.48], [0.642, 2.841, 12.565], [7.284, 11.67, 7.964], [2.374, 3.882, 1.661], [4.638, 5.81, 14.286], [4.931, 2.178, 14.138], [12.791, 1.317, 4.504], [0.572, 6.298, 14.386], [5.125, 6.777, 3.465], [11.676, 9.44, 4.001], [14.281, 10.622, 5.494], [10.09, 4.202, 13.817], [0.869, 8.502, 8.63], [6.606, 13.732, 8.868], [0.801, 11.486, 12.959], [0.831, 2.933, 6.761], [8.476, 7.629, 4.819], [6.279, 8.953, 12.696], [0.546, 4.567, 8.455], [9.952, 9.218, 7.976], [10.756, 12.218, 7.702], [4.302, 4.063, 7.77], [5.542, 7.351, 8.918], [10.927, 5.153, 2.586], [10.377, 11.824, 13.785], [6.199, 11.702, 5.844], [5.995, 12.202, 2.757], [11.758, 1.251, 12.139], [3.614, 11.125, 9.335], [12.309, 0.734, 8.292], [7.098, 10.167, 2.339], [9.51, 4.01, 10.214], [7.341, 0.212, 4.905], [5.472, 11.126, 12.236], [3.093, 0.139, 8.128], [4.639, 2.7, 4.309], [1.589, 5.982, 12.303], [2.703, 9.393, 0.138], [12.799, 7.226, 6.088], [13.192, 3.086, 11.489], [12.532, 6.526, 10.031], [10.383, 13.103, 5.548], [9.602, 13.458, 2.102], [14.347, 10.456, 9.277], [8.119, 3.792, 8.335], [12.894, 6.636, 14.098], [13.427, 2.735, 0.609], [9.809, 9.575, 5.272], [6.092, 1.948, 10.708], [3.728, 0.724, 3.209], [7.37, 12.032, 13.397], [2.358, 2.683, 10.859], [5.652, 1.436, 5.98], [0.464, 1.166, 3.8], [4.662, 12.496, 0.814], [1.647, 0.207, 0.148], [12.938, 13.049, 8.042], [2.634, 8.065, 11.819], [8.701, 0.905, 13.654], [5.015, 9.677, 5.731], [3.765, 13.778, 11.88], [9.656, 7.487, 12.002], [9.028, 7.044, 8.078], [13.979, 4.883, 3.811], [8.108, 7.33, 0.78], [2.06, 7.381, 5.324], [7.151, 4.003, 1.903], [7.611, 14.016, 12.138]], "Te": [[9.574, 0.824, 6.13], [9.136, 9.707, 10.872], [7.849, 0.602, 1.362], [10.468, 0.596, 9.987], [3.229, 6.284, 8.534], [13.782, 13.458, 12.441], [1.31, 7.8, 2.949], [2.274, 12.804, 1.698], [11.332, 11.37, 11.419]]}}, "structure_relaxed_by_dft": {"cubic_cell_side_angstrom": 14.536, "positions_angstrom": {"Ge": [[12.329, 12.366, 14.391], [1.437, 11.833, 8.325], [6.089, 6.052, 1.462], [5.941, 4.06, 9.43], [0.232, 3.048, 2.594], [0.24, 8.466, 6.245], [13.255, 3.296, 5.628], [4.075, 1.501, 11.964], [3.077, 1.566, 1.199], [10.092, 6.34, 9.954], [13.061, 5.751, 7.896], [12.06, 4.668, 0.721], [9.033, 5.157, 1.121], [4.224, 8.009, 13.573], [6.401, 8.673, 4.023], [4.278, 13.361, 9.486]], "Se": [[14.111, 9.672, 13.182], [3.081, 9.63, 2.502], [11.571, 4.042, 7.097], [6.001, 6.056, 10.736], [1.762, 11.594, 5.97], [1.008, 14.085, 9.002], [13.454, 10.466, 0.755], [11.868, 13.777, 1.734], [0.684, 2.906, 12.478], [7.25, 11.646, 8.006], [2.371, 3.752, 1.856], [4.526, 5.743, 14.228], [4.828, 2.066, 14.169], [12.616, 1.263, 4.622], [0.882, 6.04, 14.301], [5.133, 6.704, 3.525], [11.749, 9.254, 3.91], [14.234, 10.599, 5.332], [10.217, 4.358, 13.749], [0.922, 8.562, 8.54], [6.558, 13.722, 8.818], [1.019, 11.406, 12.571], [0.822, 2.957, 6.718], [8.415, 7.646, 4.757], [6.304, 8.867, 12.744], [0.508, 4.497, 8.509], [9.865, 9.219, 7.885], [10.564, 12.258, 7.801], [4.327, 4.188, 7.671], [5.44, 7.453, 8.927], [10.798, 5.148, 2.686], [10.269, 11.743, 13.409], [6.349, 11.691, 5.8], [5.919, 12.253, 2.666], [11.775, 1.246, 12.144], [3.569, 11.117, 9.189], [12.133, 0.828, 8.245], [7.01, 10.192, 2.254], [9.419, 4.075, 10.267], [7.358, 0.493, 4.676], [5.488, 10.999, 12.148], [3.044, 0.219, 8.01], [4.459, 2.655, 4.301], [1.509, 6.098, 12.054], [2.682, 9.385, 0.191], [12.758, 7.237, 6.041], [13.159, 3.073, 11.438], [12.448, 6.613, 10.022], [10.163, 12.994, 5.599], [9.602, 13.213, 2.036], [14.192, 10.477, 9.133], [8.083, 3.794, 8.348], [13.229, 6.719, 0.27], [13.315, 2.65, 0.73], [9.851, 9.555, 5.125], [6.062, 2.023, 10.726], [3.586, 0.582, 3.328], [6.906, 12.169, 13.664], [2.38, 2.68, 10.79], [5.653, 1.558, 5.965], [0.379, 1.059, 3.933], [4.47, 12.472, 0.817], [1.48, 0.104, 0.26], [12.797, 13.052, 7.961], [2.672, 8.156, 11.735], [8.861, 0.783, 13.449], [5.014, 9.756, 5.642], [3.7, 13.684, 11.795], [9.581, 7.621, 11.91], [8.953, 7.038, 8.0], [13.861, 4.837, 3.859], [7.987, 7.282, 0.76], [2.106, 7.316, 5.314], [7.125, 3.936, 1.848], [7.243, 14.084, 12.273]], "Te": [[9.465, 0.855, 6.109], [9.036, 9.751, 10.633], [8.284, 0.798, 1.375], [10.386, 0.677, 10.012], [3.167, 6.307, 8.58], [13.77, 13.254, 12.292], [1.361, 7.741, 2.942], [2.045, 12.638, 1.835], [11.35, 11.287, 11.108]]}}, "run_times": ["melt and quench on a learned NEP in LAMMPS, and an anneal on PET-MAD-S 1.6, 6 runs (100 atoms): 1,077 to 1,270 s each on 4 vCPUs (AMD EPYC).", "r²SCAN+rVV10 relaxation in VASP, 6 runs (100 atoms): 763 to 1,814 s each on 16 vCPUs (AMD EPYC).", "r²SCAN response to a field in VASP, 4 runs (100 atoms): 1,074 to 2,493 s each on 16 vCPUs (AMD EPYC, Intel Xeon).", "r²SCAN+rVV10 force constants in VASP, 3 runs (100 atoms): 418 to 681 s each on 16 vCPUs (AMD EPYC, Intel Xeon).", "r²SCAN+rVV10 elastic constants in VASP, 6 runs (100 atoms): 779 to 1,997 s each on 16 vCPUs (AMD EPYC, Intel Xeon).", "HSE06 levels in VASP, 4 runs (100 atoms): 162 to 268 s each on 16 vCPUs (AMD EPYC).", "r²SCAN optical spectrum in VASP, 4 runs (100 atoms): 492 to 1,013 s each on 16 vCPUs (AMD EPYC, Intel Xeon).", "r²SCAN+rVV10 force constants in VASP, with no result: 333 s on 16 vCPUs (AMD EPYC)."]}